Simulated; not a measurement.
{"property": "adsorption energy", "adsorbate": "SiMeCl3", "adsorbate_name": "trichloro(methyl)silane", "adsorbate_formula": "CH3Cl3Si", "surface": "bare C54-TiSi₂(001)", "series": ["Adsorption of the methylchlorosilanes on bare C54-TiSi₂(001), changing the number of Cl", "Adsorption of SiMeCl3 on bare silicides and aluminides, changing the compound"], "definition": "The energy of the slab with one adsorbate, less those of the relaxed clean slab and the free adsorbate, so that a negative one means binding. It has no zero-point, thermal or spin–orbit term.", "method": "Plane-wave PAW DFT, with a dipole correction and Gaussian smearing of 0.2 eV, extrapolated to none. r²SCAN+rVV10 relaxed the slabs at a cutoff of 570 eV with a shifted 2×2 mesh, and their energies are single points with a Γ-centred 3×3 mesh. rev-vdW-DF2, vdW-DF2 and optB88-vdW each relaxed the lowest structure and its references again, with no search of its own (so a looser form may be lower in it) and with the slab scaled to its own lattice, at 510 eV (570 for vdW-DF2 and optB88-vdW). The free adsorbate is in a box, at Γ with 0.01 eV of smearing. The DFT code's cutoffs are the middle of a smooth edge, and its single points have its search for lower electronic states. The slab's runs have no spin.", "slab": "The slab was cut from the bulk crystal, with 4 atomic layers. The lowest 2 are held at the bulk's places. Its cell has 32 Ti and 64 Si, and one adsorbate on one side, which is 0.64 per nm².", "search": "The learned potential PET-MAD with D3 and another learned potential proposed poses from 240 starts and 48 further moves. DFT took a few steps in 13 trials, and went on to relax 7. The search was for the whole molecule, and didn't look for its reactions, whose products may lie much lower. Starts were put in contact, so a barrier may lie between the gas and a structure here.", "known_errors": "This sort of face wasn't checked against measurements. On others r²SCAN+rVV10 mostly bound small adsorbates too strongly, with mean errors of 23% for atoms, radicals and CO on bare metals, 31% for other molecules there and 41% on bare conducting compounds. Against the RPA on its own structures, on Cu, Ru, Mo and TiN, r²SCAN+rVV10 bound molecules more strongly by 0.42 eV on average (44%, in 38 cases), and atoms and radicals by 0.45 eV (12%, in 17). rev-vdW-DF2 did so by 21% and 13%. In 70 random cases, two searches that were at least as thorough as this one differed by over 0.05 eV in five (by up to 1.2 eV, or about 50%), and in a sixth only one of them found a minimum with the molecule whole. So a lower structure is missed in a few per cent or more. In 25 cases, 1.3 to 2 times the area moved the energy by 0.02 eV on average (1%), and 0.19 at most. On ten metallic faces two more held layers moved CO's and O's energies by 0.06 eV on average (2%), and by 0.13 at most.", "notes": ["This four-layer slab takes a slight (2×1) distortion, which is calculated and not a measured one.", "The energies here count from a higher, metastable form."], "adsorption_energy_eV": {"r²SCAN+rVV10": -0.82, "rev-vdW-DF2": -0.79, "vdW-DF2": null, "optB88-vdW": -0.87}, "why_null": {"vdW-DF2": "The slab doesn't keep its form in that functional, where atoms of the clean one moved by up to 1.0 Å."}, "agreement": "The 3 functionals agree on the sign. They span 0.08 eV, or 10% of r²SCAN+rVV10's value.", "lower_product_from_another_start": {"about": "So in r²SCAN+rVV10 the whole adsorbate is at best metastable. The barrier to this wasn't calculated and may be high, and other products may lie lower.", "binding": "It is split into CH3Cl2Si (bonded to the surface's Si and Ti) and Cl (bonded to the surface's Ti). Within the adsorbate 1 Si–Cl bond opened.", "energy_from_the_same_zero_eV": {"r²SCAN+rVV10": -2.55, "rev-vdW-DF2": -2.56, "vdW-DF2": null, "optB88-vdW": -2.65}, "why_null": {"vdW-DF2": "The slab doesn't keep its form in that functional, where atoms of the clean one moved by up to 1.0 Å."}}, "log10_of_the_desorption_rate_per_s": {"about": "Only an estimate, which takes the binding energy for the barrier. Its prefactor of 1e16 per second is assumed, and could be off by two or three powers of ten. Each 0.1 eV of error in the energy is about another, and r²SCAN+rVV10 mostly binds too strongly, so the true rate is probably higher, and may lie outside the range. A reaction may come first.", "150 °C": {"r²SCAN+rVV10": 6, "range_over_the_functionals": [6, 7]}, "300 °C": {"r²SCAN+rVV10": 9, "range_over_the_functionals": [8, 9]}}, "in_r²SCAN+rVV10": {"geometry": {"about": "A bond here is a distance within 0.4 Å of the sum of two covalent radii, or 0.3 Å with H.", "binding": "2 of its Cl are each bonded to 1 Ti of the surface.", "bonds_to_the_surface": {"adsorbate Cl (which had bonds to 1 Si) to surface Ti": {"ang": [2.79, 2.79], "bond_index_ICOBI": [0.17, 0.17]}}, "height_of_its_lowest_Cl_over_the_outermost_Si_and_Ti_ang": 2.75, "its_most_changed_bonds_free_and_adsorbed_ang": {"Si–Cl": [[2.039, 2.078], [2.04, 2.078], [2.04, 2.033]], "Si–C": [[1.838, 1.832]], "C–H": [[1.091, 1.093], [1.091, 1.092], [1.091, 1.091]]}, "largest_move_in_the_slab_but_for_H_ang": {"Si": 0.08}, "shortest_distance_to_its_periodic_images_ang": 9.24}, "parts_of_the_energy_eV": {"straining_the_slab": 0.06, "straining_the_adsorbate": 0.08, "joining_the_two_in_those_shapes": -0.96}, "rVV10's_term_within_the_whole_eV": -0.41, "bader_charges_e": {"net_on_the_adsorbate's_atoms": -0.09, "at_its_closest_bonds_before_and_after": {"adsorbate Cl (which had bonds to 1 Si)": [-0.78, -0.8], "surface Ti": [1.23, 1.26]}}, "dipole_of_the_free_adsorbate_debye": 1.95, "work_function_clean_and_covered_eV": [3.84, 3.43], "d_band_centre_of_the_clean_site_from_the_fermi_level_eV": {"Ti": 0.97}, "other_relaxed_structures": [{"binding": "2 of its Cl are each bonded to 1 Ti of the surface.", "closest_bonds": ["adsorbate Cl (which had bonds to 1 Si) to surface Ti, 2.80 Å", "adsorbate Cl (which had bonds to 1 Si) to surface Ti, 2.81 Å"], "energy_from_the_same_zero_eV": -0.79}], "structure": {"about": "In Å, from the slab's nearest atom, with z along the outward normal.", "cell_ang": [[12.547, 0.0, 0.0], [-1.763, 12.492, 0.0], [0.0, 0.0, 27.0]], "adsorbate": ["Si -2.32 -0.18 3.58", "C -2.91 1.55 3.53", "H -2.39 2.12 4.29", "H -3.99 1.59 3.71", "H -2.70 1.99 2.55", "Cl -0.43 -0.34 2.73", "Cl -3.65 -1.53 2.72", "Cl -2.10 -0.85 5.49"], "nearest_atoms_of_the_slab": ["Ti 0.00 0.00 0.00", "Ti -4.24 -1.59 -0.01", "Si -2.65 0.76 -0.11", "Ti -3.55 3.16 -0.07", "Si -0.82 2.72 0.04", "Si -1.59 -2.38 -0.12", "Si 0.94 -2.44 -0.05", "Si -5.17 0.84 -0.05", "Si -3.44 -4.32 0.03", "Si -1.64 5.07 0.01"]}}, "as_the_other_functionals_relaxed_it": {"rev-vdW-DF2": {"lattice_longer_by_percent": 0.6, "bond_from_its_Cl_to_Ti_ang": 2.73}, "optB88-vdW": {"lattice_longer_by_percent": 1.0, "bond_from_its_Cl_to_Ti_ang": 2.79}}, "orbital_levels_from_the_vacuum_eV": {"about": "An empty level within 1.2 eV of the vacuum is left out.", "r²SCAN+rVV10": {"free_adsorbate": {"highest_filled": -8.11}}}, "runs_below": "They are those on the slab with its adsorbate, and any that ran out of memory. The references' had like inputs, and are left out with their warnings. The first steps were stopped after six on purpose, which the DFT code can call a failure.", "run_times": ["relaxations with a learned potential, and not DFT (104 atoms): 31 s on one shared H100.", "search for poses with the learned potential PET-MAD-S 1.6.0 and D3 (104 atoms): 907 s on 16 vCPUs (AMD EPYC).", "r²SCAN+rVV10 first steps from several poses in the DFT code, 4 runs (104 atoms): 529 to 1,141 s each on 8 vCPUs (AMD EPYC, Intel Xeon).", "r²SCAN+rVV10 relaxation, 7 runs (104 atoms): 192 to 846 s each on 8 vCPUs (AMD EPYC).", "r²SCAN+rVV10 single point, 3 runs (104 atoms): 227 to 537 s each on 16 vCPUs (AMD EPYC, Intel Xeon).", "rev-vdW-DF2 relaxation, 2 runs (104 atoms): 561 to 736 s each on 8 vCPUs (Intel Xeon).", "rev-vdW-DF2 single point, 2 runs (104 atoms): 96 to 196 s each on 16 vCPUs (AMD EPYC, Intel Xeon).", "vdW-DF2 relaxation, 2 runs (104 atoms): 611 to 1,415 s each on 8 vCPUs (AMD EPYC, Intel Xeon).", "vdW-DF2 single point, 2 runs (104 atoms): 133 to 282 s each on 16 vCPUs (Intel Xeon).", "optB88-vdW relaxation, 2 runs (104 atoms): 318 to 332 s each on 8 vCPUs (AMD EPYC).", "optB88-vdW single point, 2 runs (104 atoms): 178 to 268 s each on 16 vCPUs (Intel Xeon)."]}